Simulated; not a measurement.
{"series": "Loss of F from CF3Z as a radical, in the gas", "what_changes": "the ligand Z, which stays", "about": "These values are gathered from the members' own records, and the series may have further members that aren't given here. A pair of members is compared in the methods that have both. The methods disagree on it if two put it in opposite orders, each by more than any stated margin, and it's otherwise too close to tell if one is within that margin. Signs are counted likewise. A percentage is null where the mean size is within the margin. Agreement between methods doesn't show that they're right.", "quantities": [{"quantity": "the reaction's enthalpy at 298 K, in kJ/mol", "methods_and_checks": ["Single points, in Gaussian bases, on PBE0-D3(BJ) structures, with shared vibrational and spin–orbit terms. CCSD(T) is in a triple-zeta basis, with MP2's correction to quadruple zeta. A member may never have been made. The check that follows covers only the members that are marked as within it. On 36 measured main-group bond enthalpies (nearly all to H, halogens or alkyls, and none of them to Ga or In), ωB97M-V is off by a mean of 10 kJ/mol (3.1%), and passes the marks that were set beforehand."], "members": [{"member": "CHF3 (Z = H)", "note": "It's within the check.", "ωB97M-V": 530.1, "PBE0-D3(BJ)": 514.6, "r²SCAN-D4": 513.7, "ωB97M(2)": 527.6, "CCSD(T)": 527.9}, {"member": "CF4 (Z = F)", "note": "It's within the check.", "ωB97M-V": 544.7, "PBE0-D3(BJ)": 525.4, "r²SCAN-D4": 525.0, "ωB97M(2)": 539.4, "CCSD(T)": 540.4}, {"member": "CF3Cl (Z = Cl)", "note": "It's within the check.", "ωB97M-V": 514.9, "PBE0-D3(BJ)": 495.1, "r²SCAN-D4": 495.6, "ωB97M(2)": 510.4, "CCSD(T)": 509.7}, {"member": "CF3I (Z = I)", "note": "It's within the check.", "ωB97M-V": 502.6, "PBE0-D3(BJ)": 484.0, "r²SCAN-D4": 484.0, "ωB97M(2)": 498.7, "CCSD(T)": 497.7}], "agreement": {"margin": 4.0, "all methods": {"on_each_member's_sign": {"agree": 4, "disagree": 0}, "on_each_pair's_order": {"agree": 6, "disagree": 0}}, "PBE0-D3(BJ) against ωB97M-V": {"on_each_member's_sign": {"agree": 4, "disagree": 0}, "on_each_pair's_order": {"agree": 6, "disagree": 0}, "mean_difference": -18.3, "mean_absolute_difference_as_percent_of_the_mean_size": 3.5, "mean_absolute_difference_in_changes_between_members_as_percent_of_their_mean_size": 9.6}, "r²SCAN-D4 against ωB97M-V": {"on_each_member's_sign": {"agree": 4, "disagree": 0}, "on_each_pair's_order": {"agree": 6, "disagree": 0}, "mean_difference": -18.5, "mean_absolute_difference_as_percent_of_the_mean_size": 3.5, "mean_absolute_difference_in_changes_between_members_as_percent_of_their_mean_size": 7.5}, "ωB97M(2) against ωB97M-V": {"on_each_member's_sign": {"agree": 4, "disagree": 0}, "on_each_pair's_order": {"agree": 6, "disagree": 0}, "mean_difference": -4.05, "mean_absolute_difference_as_percent_of_the_mean_size": 0.8, "mean_absolute_difference_in_changes_between_members_as_percent_of_their_mean_size": 6.4}, "CCSD(T) against ωB97M-V": {"on_each_member's_sign": {"agree": 4, "disagree": 0}, "on_each_pair's_order": {"agree": 6, "disagree": 0}, "mean_difference": -4.15, "mean_absolute_difference_as_percent_of_the_mean_size": 0.8, "mean_absolute_difference_in_changes_between_members_as_percent_of_their_mean_size": 6.8}}}, {"quantity": "the length of the bond that breaks, in Å", "methods_and_checks": ["Relaxed in PBE0-D3(BJ), in the DFT code. On 33 measured gas-phase bond lengths, PBE0-D3(BJ) is off by a mean of 0.009 Å (0.5%), and passes the marks that were set beforehand."], "members": [{"member": "CHF3 (Z = H)", "PBE0-D3(BJ)": 1.332}, {"member": "CF4 (Z = F)", "PBE0-D3(BJ)": 1.318}, {"member": "CF3Cl (Z = Cl)", "PBE0-D3(BJ)": 1.322}, {"member": "CF3I (Z = I)", "PBE0-D3(BJ)": 1.324}]}]}